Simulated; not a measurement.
{"formula": "Rb2AuBrF8", "space_group": "Immm", "property": "spin–orbit splittings at the band edges", "method": {"name": "r²SCAN with spin–orbit coupling", "program": "dft", "known_error": "In our tests on 11 semiconductors with no atom heavier than tellurium, r²SCAN's split-off energies were typically 5% under the measured ones (in Carrier and Wei, arXiv:cond-mat/0403409), while its gaps are usually too narrow, and its spin splittings have had only one test against measurement (Sakano et al., arXiv:1205.3005)."}, "notes": ["The bands, and so the gap, were made self-consistent with spin–orbit coupling, with no atom moved.", "The crystal has an inversion, which with time reversal keeps every level twofold, so no band's spins are split.", "Coordinates of k are in the reciprocal axes of the conventional cell.", "The remaining notes are on the crystal's structure and ground state.", "In our tests on compounds of Rh, Ir, Pd, Pt or Au with oxygen or a halogen, the gap in r²SCAN was typically 30 to 50% narrower than HSE06's, which may itself be too wide."], "values": {"r²SCAN_gap_without_the_coupling_eV": 2.65, "r²SCAN_gap_with_the_coupling_eV": 2.69, "valence_top_at": "near k = (0.5, 0, 0)", "conduction_bottom_at": "zone-boundary point k = (0, 0.5, 0.5)", "valence_spin_splitting_meV": 0, "valence_spin_splitting_coefficient_α_eV_Å": 0, "conduction_spin_splitting_meV": 0, "conduction_spin_splitting_coefficient_α_eV_Å": 0}, "structure": {"cell": {"a": 5.211, "b": 6.55, "c": 12.056}, "sites": [["Rb", "4i", 0, 0, 0.2177], ["Au", "2b", 0, 0.5, 0.5], ["Br", "2d", 0.5, 0, 0.5], ["F", "4g", 0, 0.2079, 0], ["F", "4j", 0.5, 0, 0.3407], ["F", "8l", 0, 0.2971, 0.3834]], "relaxed_in": "r²SCAN", "starting_structure": "a calculated one, made by putting other elements into a structure from the Materials Project or the Crystallography Open Database and relaxing it with the learned potential PET-OMat"}, "ground_state": {"method": "r²SCAN", "program": "dft", "energy_above_hull_meV_per_atom": 2, "magnetic_order": "none"}, "notes_on_the_results": {"notes": ["Without the coupling, neither edge is a threefold level that lies clear of the other bands, so no split-off energy is given."]}, "run_times": {"this_property": ["r²SCAN+SOC single point with band energies (12 atoms, 48 k-points, with a search for the band edges over many further k-points): 9 s on 16 vCPUs (Intel Xeon)."]}}